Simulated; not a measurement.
{"formula": "La5Ge3", "space_group": "P6_3/mcm", "property": "relaxed structure and ground state", "method": {"name": "PBE+D3", "program": "dft", "in_general": "The crystal is relaxed with density functional theory in a plane-wave PAW code, using PBE+D3, with spin. That is PBE, a GGA functional, with the D3(BJ) correction for dispersion forces. DFT starts from a learned potential's guess (PET-MAD or PET-OMat) where that lies near the starting structure, and from the starting structure too where the guess goes far. A few collinear magnetic orders are tried wherever a moment survives, and the relaxation keeps the starting symmetry unless such an order lowers it. All this is at 0 K, for perfectly ordered crystals, without zero-point energy, spin–orbit coupling or a Hubbard U."}, "structure": {"cell": {"a": 8.949, "c": 6.773}, "sites": [["La", "4d", "1/3", "2/3", 0], ["La", "6g", 0.2484, 0, 0.25], ["Ge", "6g", 0.6083, 0, 0.25]], "relaxed_in": "PBE+D3", "starting_structure": "a calculated one from the Materials Project", "before_relaxation": {"space_group": "P6_3/mcm", "cell": {"a": 9.016, "c": 6.963}, "sites": [["La", "4d", "1/3", "2/3", 0], ["La", "6g", 0.2494, 0, 0.25], ["Ge", "6g", 0.6082, 0, 0.25]]}}, "values": {"volume_Å3_per_atom": 29.36, "density_g_per_cm3": 6.45, "formation_energy_eV_per_atom": -0.71, "band_gap_eV": 0.0, "magnetic_order": "none"}, "notes_on_the_results": {"notes": ["Relaxed La₅Ge₃: space group P6_3/mcm, 16 atoms in the primitive cell, 29.36 Å³ per atom, 6.45 g/cm³", "Neighbours: La1 has 6 Ge at 3.24 Å and 8 La (2 at 3.39 and 6 at 3.82 Å). La2 has 5 Ge (2 at 3.07, 1 at 3.22 and 2 at 3.62 Å) and 6 La (4 at 3.82 and 2 at 3.85 Å). Ge has 9 La at 3.07 to 3.62 Å. The shortest Ge–Ge distance is 3.90 Å.", "Formation energy: −0.710 eV per atom, from double hcp La (space group P6_3/mmc) and Ge (space group Fd-3m).", "Magnetism: no moments. No lower state came from starting with parallel or opposed spins. The first, coarse run had moments, which died in the relaxation.", "Band gap (PBE+D3): none, so it is a metal. The density of states at the Fermi level, averaged over about 0.1 eV, is 1.31 per eV per atom."]}, "run_times": {"this_calculation": ["PBE+D3 single point, 12 runs (16 atoms): from 14 s (96 k-points, light settings) to 94 s (96 k-points, spin-polarised, light settings) on 4 vCPUs, summing to 8.5 min.", "PBE+D3 single point, 5 runs (spin-polarised, light settings): from 21 s (32 atoms, 48 k-points) to 43 s (16 atoms, 96 k-points) on 16 vCPUs, summing to 2.5 min.", "PBE+D3 relaxation (16 atoms, 150 k-points, spin-polarised, 5 steps): 88 s on 16 vCPUs (Intel Xeon).", "PBE+D3 single point with band energies (16 atoms, 150 k-points, bands at 68 k-points): 14 s on 16 vCPUs (AMD EPYC).", "s-dftd3, D3 dispersion energies at several volumes (16 atoms): 1 s on 4 vCPUs (Intel Xeon).", "Together these used 1.7 vCPU-hours."]}}